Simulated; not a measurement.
{"property": "how strain changes a hop's barrier", "host": "zircon-type HfSiO4", "formula": "HfSiO4", "defect": "N on a site of O paired with a vacancy of O", "symbol": "N_O–v_O", "method": "Plane-wave PAW DFT, in a supercell of 180 sites with one k-point away from Γ, Gaussian smearing of 0.01 eV and no symmetry, at 0 K and without vibrations, dispersion or spin–orbit coupling. The starts are the lowest form and the highest saddle of the lowest path for long-range travel that a search with elastic bands had found in r²SCAN, without strain and with an older build. That path keeps the vacancy within 4.2 Å of the guest. r²SCAN relaxed the atoms to 0.005 eV/Å without strain, and to 0.01 at each strain of the series. The saddle, to twice those forces, came from a minimum-mode search that tested its curvature and order once but not its ends, and was mostly followed by relaxations across that mode and our own Newton steps along it. HSE06 and PBEsol each moved the atoms again, without strain. Each method has its own lattice and elastic constants, and its cutoff's middle is 570 eV in r²SCAN, 510 eV in HSE06 and 510 eV in PBEsol. Each relaxed cell was searched for lower electronic states. A strained one starts from the unstrained structure and magnetic order, so another form may come lower under strain. Dipoles come from the stress less the perfect supercell's, averaged over the defect's own symmetry. Charged formation energies have Kumagai and Oba's correction, with r²SCAN's static permittivity and its slope in the strain. Their dipoles take the band edge's own slope, in place of the program's estimated offset. A barrier is a plain difference of energies.", "known_error": "This kind missed its check against measurements. The main methods missed five measured migration volumes, all small, by 93% of their mean size on average. Only one was in a host with a gap, germanium, where r²SCAN has the right sign but over twice the size. No saddle's anisotropy was checked. A migration volume can depend on the supercell's size, mostly in oxides and Ge. In r²SCAN a larger supercell changed 13 of 77 migration volumes by over 10% and 0.5 Å³, with a median of 19% among those. Ten of them were among the 32 in oxides, and two among the five in Ge.", "definitions": "Strain and stress are positive in tension. The conventional cell's a lies along x and its b in the plane of x and y, and tensors are listed as xx, yy, zz, yz, xz and xy. The elastic dipole is minus the formation energy's slope in the strain, with the atoms' chemical potentials fixed. The relaxation volume is that energy's slope in the pressure, where 1 Å³ is 6.24 meV/GPa. It's the crystal's change of volume at a fixed number of sites. An atom's listed neighbours are only its nearest, and may leave out bonds that are over about a tenth longer. So these volumes and the series leave out the new site that a vacancy's atom may take elsewhere, which its formation volume and enthalpy would include. A charged defect's values depend on where its electrons go, and have the Fermi level tied to the valence band's top unless they name the conduction band. Where a strain splits either edge, dipoles and slopes take its mean. The barrier is the saddle's energy over the lowest form's, which needn't lie beside it, and leaves out the defect's formation. The migration dipole is the saddle's less the mean over the lowest form's orientations, and a positive migration volume means that pressure raises the barrier. Under biaxial strain the crystal is a film on the named plane with a free face, and under uniaxial stress a bar along the named direction with free sides, both by linear elasticity. Slopes are for the printed orientation under each equivalent plane or direction. The series takes at each sign the one that lowers the energy most, as if the defect could turn, and does so for the form and the saddle separately, so it gives the easiest copy of this hop, which needn't be enough for long-range travel. The barrier's slopes hold only while a strain splits the lowest form's orientations by less than kT.", "notes": ["Another saddle on the path lay within 0.15 eV of this one, and could become the highest under strain.", "Another form lay within 0.15 eV of the lowest, and could fall below it under strain.", "This charge needn't be the stable one at a given Fermi level.", "The series changes the barrier by more than the margin at which the search met another path's top. No such rival was strained, so at the larger strains this needn't be the barrier to travel.", "Without strain, one such path runs only along one line, or any equivalent one, and the search found none as low that spreads further."], "host_crystal": {"space_group": "I4_1/amd", "a_b_c_Å": {"r²SCAN": [6.581, 6.581, 5.971], "HSE06": [6.591, 6.591, 5.958], "PBEsol": [6.582, 6.582, 5.965]}, "volume_per_atom_Å3": {"r²SCAN": 10.78, "HSE06": 10.78, "PBEsol": 10.77}, "bulk_modulus_GPa": {"r²SCAN": 235, "HSE06": 231, "PBEsol": 226}, "elastic_constants_in_r²SCAN_GPa": {"C11": 448, "C12": 69, "C13": 156, "C33": 501, "C44": 117, "C66": 53}, "band_gap_eV": {"r²SCAN": 5.99, "HSE06": 7.24, "PBEsol": 5.37}, "gap_under_pressure_meV_per_GPa": {"r²SCAN": 24.8, "HSE06": 24.6, "PBEsol": 22.8}}, "lowest_form": {"charge": -1, "net_spin_μB": 0, "structure_in_r²SCAN": {"point_group_within_0.1_Å": "m", "in_words": "One N has 1 Si at 1.67 Å and 2 Hf at 2.03 to 2.11 Å, and lies 0.15 Å from a site of O, which in the perfect crystal has 3 neighbours at a mean 2.00 Å. A site of O, which in the perfect crystal has 3 neighbours at a mean 2.00 Å, is empty, with 1 Si at 1.40 Å, 1 Hf at 2.06 Å and 1 Hf at 2.25 Å from its middle.", "nearest_atoms_Å": ["N 0.00 0.41 1.09", "Si 0.00 -1.41 -2.06", "Si 0.00 1.60 2.25", "Hf 0.00 -1.60 0.82", "Hf 0.00 1.61 -0.65"]}, "Bader_charges_and_volumes_in_r²SCAN": "N -2.00 e and 15.4 Å³; the perfect host's Hf +2.81 e and 9.4 Å³; the perfect host's O -1.53 e and 13.1 Å³; the perfect host's Si +3.32 e and 2.8 Å³", "elastic_dipole_eV": {"r²SCAN": [0.5, -1.1, -2.2, -1.8, 0.0, 0.0], "HSE06": [0.3, -1.1, -2.2, -1.7, 0.0, 0.0], "PBEsol": [-0.2, -1.4, -2.6, -1.6, 0.0, 0.0]}, "relaxation_volume_Å3": {"r²SCAN": -0.5, "HSE06": -0.5, "PBEsol": -0.9}, "relaxation_volume_with_the_Fermi_level_at_the_conduction_band_Å3": {"r²SCAN": -4.5, "HSE06": -4.5, "PBEsol": -4.5}}, "saddle": {"charge": -1, "net_spin_μB": 0, "structure_in_r²SCAN": {"point_group_within_0.1_Å": "2/m", "in_words": "One N lies between the sites, with 2 Hf at 1.95 Å. A site of O, which in the perfect crystal has 3 neighbours at a mean 2.00 Å, is empty, with 1 Si at 1.38 Å, 1 Hf at 2.17 Å and 1 Hf at 2.44 Å from its middle. A second has the same distances.", "nearest_atoms_Å": ["N 0.00 0.00 0.00", "Si -0.01 -1.40 -2.15", "Si 0.01 1.40 2.14", "Hf 0.00 1.72 -0.91", "Hf 0.00 -1.72 0.91"]}, "Bader_charges_and_volumes_in_r²SCAN": "N -1.42 e and 14.3 Å³", "elastic_dipole_eV": {"r²SCAN": [5.3, 8.2, 6.1, -7.6, 0.0, 0.0], "HSE06": [5.1, 8.1, 5.6, -7.8, 0.0, 0.0], "PBEsol": [3.8, 6.5, 4.6, -7.5, 0.0, 0.0]}, "relaxation_volume_Å3": {"r²SCAN": 4.5, "HSE06": 4.4, "PBEsol": 3.5}, "relaxation_volume_with_the_Fermi_level_at_the_conduction_band_Å3": {"r²SCAN": 0.5, "HSE06": 0.5, "PBEsol": -0.1}}, "hop": {"largest_moves_between_its_ends": "N by (0.0, -0.8, -2.0) Å", "barrier_eV": {"r²SCAN": 4.06, "HSE06": 4.22, "PBEsol": 3.65}, "migration_dipole_eV": {"r²SCAN": [5.6, 8.5, 8.3, -7.6, 0.0, 0.0], "HSE06": [5.5, 8.5, 7.8, -7.8, 0.0, 0.0], "PBEsol": [4.6, 7.3, 7.1, -7.5, 0.0, 0.0]}, "migration_volume_Å3": {"r²SCAN": 5.0, "HSE06": 4.9, "PBEsol": 4.4}, "slopes_of_the_barrier": {"meV_per_%_of_biaxial_strain": {"(0 0 1)": {"r²SCAN": -90, "HSE06": -92, "PBEsol": -74}}, "meV_per_%_of_strain_under_uniaxial_stress": {"[1 0 0]": {"r²SCAN": -27, "HSE06": -28, "PBEsol": -20}, "[0 1 0]": {"r²SCAN": -58, "HSE06": -59, "PBEsol": -49}}}, "classical_rates_with_an_assumed_prefactor_of_1e13_per_s": {"at_400_°C": {"log10_of_hops_per_s": {"r²SCAN": -17.4, "HSE06": -18.6, "PBEsol": -14.3}, "factor_at_1_GPa_of_pressure": {"r²SCAN": 0.58, "HSE06": 0.59, "PBEsol": 0.62}, "range_of_the_methods_in_decades": 4.2}}}, "agreement_of_the_methods": "Each of the defect's volumes and slopes has 3 methods. Of the 7 that aren't close to zero, they agree on every sign, and their range is a median 19% of the largest size.", "series_in_r²SCAN": {"hydrostatic_pressure": {"volume_change_%": [-1.5, 0.0, 1.5], "pressure_GPa": [3.67, 0.0, -3.39], "lowest_form": {"mean_distance_from_N_to_its_1_nearest_Si_Å": [1.661, 1.668, 1.675], "mean_distance_from_an_empty_site_of_O_to_its_neighbours_Å": [1.885, 1.903, 1.922]}, "saddle": {"mean_distance_from_N_to_its_2_nearest_Hf_Å": [1.941, 1.947, 1.953], "mean_distance_from_an_empty_site_of_O_to_its_neighbours_Å": [1.98, 1.996, 2.012]}, "barrier_eV": [4.161, 4.057, 3.941]}, "biaxial_strain_on_(0 0 1)": {"strain_%": [-2.0, -1.0, 0.0, 1.0, 2.0], "stress_GPa": [-9.27, -4.41, 0.0, 3.98, 7.53], "volume_change_per_unit_strain": 1.38, "lowest_form": {"mean_distance_from_N_to_its_1_nearest_Si_Å": [1.657, 1.663, 1.668, 1.672, 1.677], "mean_distance_from_an_empty_site_of_O_to_its_neighbours_Å": [1.873, 1.888, 1.903, 1.918, 1.933]}, "saddle": {"mean_distance_from_N_to_its_2_nearest_Hf_Å": [1.929, 1.938, 1.947, 1.955, 1.965], "mean_distance_from_an_empty_site_of_O_to_its_neighbours_Å": [1.974, 1.984, 1.996, 2.008, 2.029]}, "barrier_eV": [4.198, 4.137, 4.057, 3.958, 3.836]}, "uniaxial_stress_along_[1 0 0]_unless_another_is_named": {"strain_%": [-1.0, 0.0, 1.0], "stress_GPa": [-4.13, 0.0, 3.83], "volume_change_per_unit_strain": 0.65, "lowest_form": {"direction": ["[0 1 0]", null, "[1 0 0]"], "mean_distance_from_N_to_its_1_nearest_Si_Å": [1.665, 1.668, 1.67], "mean_distance_from_an_empty_site_of_O_to_its_neighbours_Å": [1.888, 1.903, 1.902]}, "saddle": {"direction": ["[1 0 0]", null, "[0 1 0]"], "mean_distance_from_N_to_its_2_nearest_Hf_Å": [1.949, 1.947, 1.957], "mean_distance_from_an_empty_site_of_O_to_its_neighbours_Å": [1.997, 1.996, 2.01]}, "barrier_eV": [4.094, 4.057, 3.997]}}, "run_times": ["r²SCAN relaxation and search for lower states of the perfect supercell, in the DFT code (180 atoms): 201 s on 16 vCPUs (AMD EPYC).", "r²SCAN relaxation and search for lower states, in the DFT code (179 atoms): 268 s on 16 vCPUs (AMD EPYC 9755).", "r²SCAN relaxations and searches for lower states under strain of the perfect supercell, in the DFT code, 4 runs (180 atoms): 239 to 641 s each on 16 vCPUs (AMD EPYC).", "r²SCAN relaxations and searches for lower states under strain, in the DFT code (179 atoms): 2,882 s on 16 vCPUs (Intel Xeon).", "r²SCAN saddle search and search for lower states, in the DFT code (179 atoms): 1,403 s on 16 vCPUs (AMD EPYC 9755).", "r²SCAN saddle searches and searches for lower states under strain, in the DFT code (179 atoms): 4,315 s on 16 vCPUs (AMD EPYC 9755).", "HSE06 relaxation and search for lower states of the perfect supercell, in the DFT code (180 atoms): 38 s on one H200.", "HSE06 relaxation and search for lower states, in the DFT code (179 atoms): 41 s on one H100.", "HSE06 saddle search and search for lower states, in the DFT code (179 atoms): 50 s on one H100.", "PBEsol relaxation and search for lower states of the perfect supercell, in the DFT code (180 atoms): 111 s on 8 vCPUs (AMD EPYC).", "PBEsol relaxation and search for lower states, in the DFT code (179 atoms): 212 s on 8 vCPUs (AMD EPYC 9755).", "PBEsol saddle search and search for lower states, in the DFT code (179 atoms): 466 s on 8 vCPUs (AMD EPYC 9755)."]}